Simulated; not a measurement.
{"formula": "Hf2Fe3Pt", "space_group": "P6_3/mmc", "property": "orbital make-up of the electronic states", "method": {"name": "r²SCAN, with Löwdin's projections of the states", "program": "our DFT code", "known_error": "In our tests on 61 crystals, our DFT code and VASP agreed within 0.05 eV on a centre and 1 point on a share nine times in ten, but another choice of orbitals often changes a share by 10 to 60% of itself, and typically moves a centre by 0.1 eV, or by 0.3 for an early metal's d and 0.7 for a metal's p."}, "notes": ["Our DFT code projects the states on free atoms' orbitals, made orthogonal by Löwdin's method, and our own script averages over energy, so counts and shares are approximate.", "A shell's centre is the mean energy of the middle 80% of its filled states, over all its element's atoms, and its marks are the means around their 10% and 90% points. Its count includes its share of the bonds, so a formally empty shell has one too.", "Energies are from the Fermi level, and states are counted down to −12 eV, or −17 for Hf 5d. A shell may have gaps between its marks, so its centre is a mean and needn't be a level. Weight in a distant band can pull a mark far out, and the centre too.", "Densities of states are of both spins, and are converged to about 5%, except beside narrow peaks and in dips. Those at the Fermi level are averaged over about 0.1 eV, so beside a steep edge they take in its tail.", "The rest of the states lies in shells that aren't named, such as most elements' outer s, or in no orbital, as between the atoms. Most metals' empty p shells aren't projected on, so their neighbours' counts and shares take in part of that weight.", "These states are calculated without spin–orbit coupling, which would split Hf 5d and Pt 5d.", "The remaining notes are on the crystal's structure and ground state.", "r²SCAN puts the magnetic metals Cr, Fe and Co too low in energy beside many of their compounds, so one that has been made can seem unstable, most of all where that element is among its competing phases.", "r²SCAN can give a metal moments that are too large, or that the real one lacks, and can choose the wrong order."], "structure": {"cell": {"a": 5.012, "c": 8.379}, "sites": [["Hf", "4f", "1/3", "2/3", 0.0646], ["Fe", "6h", 0.8255, 0.651, 0.25], ["Pt", "2a", 0, 0, 0]], "relaxed_in": "r²SCAN", "starting_structure": "a calculated one from the Alexandria database"}, "values": {"filled_shells": {"Hf 5d": {"electrons_per_atom": 3.2, "centre_eV": -2.47, "lower_mark_eV": -5.4, "upper_mark_eV": -0.5}, "Fe 3d": {"electrons_per_atom": 6.7, "centre_eV": -2.62, "lower_mark_eV": -4.7, "upper_mark_eV": -0.8}, "Pt 5d": {"electrons_per_atom": 8.8, "centre_eV": -4.5, "lower_mark_eV": -5.6, "upper_mark_eV": -2.1}}, "states_at_the_fermi_level_per_eV_per_atom": 0.34, "mean_states_per_eV_per_atom_in_ranges_from_the_fermi_level": {"−1.5 to 0 eV": 0.94, "−0.3 to 0 eV": 0.72, "0 to 0.3 eV": 0.4, "0 to 1.5 eV": 0.86}, "shares_at_the_fermi_level_percent": {"Fe 3d": 52, "Hf 5d": 25, "Pt 5d": 7, "the rest": 16}, "states_at_the_fermi_level_per_eV_per_atom_of_its_element": {"Hf 5d": 0.26, "Fe 3d": 0.35, "Pt 5d": 0.15}}, "ground_state": {"method": "r²SCAN", "program": "our DFT code", "energy_above_hull_meV_per_atom": 84, "magnetic_order": "antiferromagnetic"}, "notes_on_the_results": {"notes": ["Within 1.5 eV of the Fermi level the density of states, per eV and atom and averaged over about 0.1 eV, is highest (1.58) at −1.00 eV. It stays above half of that from −1.23 to −0.43 eV. Within 1.5 eV of the Fermi level it is lowest (0.29) at +0.10 eV."]}, "run_times": {"this_property": ["Our DFT code, r²SCAN single point with density of states (12 atoms, 320 k-points, 1,800-point k-mesh for the density of states, spin-polarised): 2.7 min on 16 vCPUs (Intel Xeon)."]}}